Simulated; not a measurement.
{"formula": "Sr4Se3S", "space_group": "P2/c", "property": "relaxed structure and formation energy", "method": {"name": "r²SCAN+rVV10", "program": "dft"}, "notes": ["A learned potential took the relaxation's first steps, and DFT finished it. No distortion of lower symmetry was looked for, except any that an order of spins or orbitals brings, so the crystal may be unstable against one.", "The hull is built from a list of measured and predicted phases of these elements, in the same method. Most of those were relaxed by a learned potential and then loosely by DFT, which in a few left the potential's cell as it was.", "A label such as Sr1 counts that element's sites, in the structure's order.", "The formation energy is relative to fcc Sr (ferromagnetic in r²SCAN+rVV10, unlike the real metal; the moments lower that metal by about 8 meV per Sr atom), trigonal Se and orthorhombic S₈.", "The gap in r²SCAN+rVV10 is typically 20 to 30% too narrow, by our tests."], "caution": "Some of these results are doubtful; see the notes after them.", "values": {"formation_energy_eV_per_atom": -2.408, "energy_above_hull_meV_per_atom": 5, "cohesive_energy_eV_per_atom": 4.78, "band_gap_eV": 2.62, "gap_is_direct": true, "least_direct_gap_eV": 2.62, "density_g_per_cm3": 4.35, "volume_Å3_per_atom": 29.59, "magnetic_order": "none", "dimensions_of_bonding": 3, "is_polar": false, "nearest_neighbours_Å": {"Sr–S": 3.04, "Sr–Se": 3.08}, "neighbours": {"Sr1": "1 S at 3.06 Å and 5 Se at 3.08 to 3.14 Å [SrSSe₅ octahedron]", "Sr2": "2 S at 3.04 and 3.05 Å and 4 Se at 3.08 to 3.14 Å [SrS₂Se₄ octahedron]", "Se1": "6 Sr (2 at 3.08, 2 at 3.13 and 2 at 3.14 Å)", "Se2": "6 Sr (2 at 3.08, 2 at 3.09 and 2 at 3.14 Å)", "Se3": "6 Sr (2 at 3.09, 2 at 3.10 and 2 at 3.11 Å)", "S": "6 Sr (2 at 3.04, 2 at 3.05 and 2 at 3.06 Å)"}, "lowest_mixture_of_other_formulas": [{"formula": "SrSe", "space_group": "Fm-3m", "share_of_atoms": 0.75, "formation_energy_eV_per_atom": -2.388, "structure_is_from": "the Materials Project"}, {"formula": "SrS", "space_group": "Fm-3m", "share_of_atoms": 0.25, "formation_energy_eV_per_atom": -2.489, "structure_is_from": "the Materials Project"}], "energy_above_that_mixture_meV_per_atom": 5}, "structure": {"cell": {"a": 7.578, "b": 8.75, "c": 7.574, "beta": 109.48}, "sites": [["Sr", "4g", 0.2516, 0.1286, 0.0039], ["Sr", "4g", 0.2567, 0.3786, 0.4987], ["Se", "2e", 0, 0.1258, 0.25], ["Se", "2e", 0, 0.6242, 0.25], ["Se", "2f", 0.5, 0.8742, 0.25], ["S", "2f", 0.5, 0.3761, 0.25]], "relaxed_in": "r²SCAN+rVV10", "before_relaxation": {"source": "a calculated one from the Alexandria database", "space_group": "P2/c", "cell": {"a": 7.648, "b": 8.833, "c": 7.645, "beta": 109.48}, "sites": [["Sr", "4g", 0.2517, 0.1288, 0.0043], ["Sr", "4g", 0.257, 0.3788, 0.4986], ["Se", "2e", 0, 0.1259, 0.25], ["Se", "2e", 0, 0.6243, 0.25], ["Se", "2f", 0.5, 0.8741, 0.25], ["S", "2f", 0.5, 0.3763, 0.25]]}}, "notes_on_the_results": {"notes": ["Through its 5 Se and 1 S, Sr1 shares edges with 12 Sr, and corners with 6 Sr (Sr–S/Se–Sr 179°). Through its 4 Se and 2 S, Sr2 shares edges with 12 Sr, and corners with 6 Sr (Sr–S/Se–Sr 179°).", "Another structure of this formula, one from the Materials Project in space group R-3m, lies 1 meV per atom below the crystal, which counts as a tie, and has nearly the same volume.", "No moments survive from a start with parallel spins.", "The band gap is direct, at Γ."], "on_the_method": {"known_error": "On compounds with a large volume per atom in our tests, it missed measured formation enthalpies by 0.06 eV per atom and volumes by 1.7% on average. Its competing phases and elements may have used any of our builds. Put on one zero, their energies agreed within 0.13 meV per atom in nine of ten, but about one magnetic run in fifty ended in another state."}}, "run_times": {"relaxation_and_ground_state": ["The learned potential PET-MAD, first guess at the structure, which DFT may not use (16 atoms): 15 s on 4 vCPUs (AMD EPYC).", "r²SCAN+rVV10 single point, 2 runs (16 atoms): 8 s (72 k-points) and 11 s (3×3×3 k-mesh, spin-polarised) on 16 vCPUs (AMD EPYC).", "r²SCAN+rVV10 relaxation (16 atoms, 3×3×3 k-mesh, 4 steps): 9 s on 16 vCPUs (AMD EPYC).", "r²SCAN+rVV10 single point with band energies, 2 runs (16 atoms, 3×3×3 k-mesh): 11 s (bands at 20 k-points) and 17 s (bands at 70 k-points) on 16 vCPUs (AMD EPYC).", "Together these used 16 vCPU-minutes."]}}